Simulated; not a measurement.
{"formula": "KLi2CrH6", "space_group": "Pnnm", "property": "relaxed structure and formation energy", "method": {"name": "r²SCAN", "program": "dft", "known_error": "On compounds other than oxides and halides in our tests, it missed measured formation enthalpies by 0.06 eV per atom and volumes by 1.6% on average. Its competing phases and elements may have used any of our builds. Put on one zero, their energies agreed within 0.13 meV per atom in nine of ten, but about one magnetic run in fifty ended in another state."}, "notes": ["A learned potential took the relaxation's first steps, and DFT finished it. No distortion of lower symmetry was looked for, except any that an order of spins or orbitals brings, so the crystal may be unstable against one.", "The hull is built from a list of measured and predicted phases of these elements, in the same method. Most of those were relaxed by a learned potential and then loosely by DFT, which in a few left the potential's cell as it was.", "In our tests the cohesive energies of 22 transition metals missed by 0.4 eV per atom on average, and a compound carries its elements' errors in proportion.", "The formation energy leaves out zero-point energy, which matters with so much hydrogen.", "A label such as H1 counts that element's sites, in the structure's order.", "The formation energy is relative to bcc K, bcc Li, antiferromagnetic bcc Cr and H₂ molecules.", "Our list of phases has no other structure of this formula, so none was compared.", "Its gap is called direct or indirect in the zone of the magnetic cell, which is twice as large as the crystal's primitive cell and folds its bands.", "r²SCAN can choose the wrong magnetic order, or give one to a crystal that really has none."], "caution": "Some of these results are doubtful; see the notes after them.", "structure": {"cell": {"a": 5.356, "b": 7.445, "c": 5.319}, "sites": [["K", "2a", 0, 0, 0], ["Li", "4g", 0.4379, 0.2875, 0], ["Cr", "2c", 0, 0.5, 0], ["H", "4g", 0.3089, 0.5469, 0], ["H", "8h", 0.0768, 0.3394, 0.2217]], "relaxed_in": "r²SCAN", "before_relaxation": {"source": "a calculated one from the Alexandria database", "space_group": "Pnnm", "cell": {"a": 5.317, "b": 7.42, "c": 5.268}, "sites": [["K", "2a", 0, 0, 0], ["Li", "4g", 0.4328, 0.2844, 0], ["Cr", "2c", 0, 0.5, 0], ["H", "4g", 0.3103, 0.5509, 0], ["H", "8h", 0.0863, 0.3398, 0.2221]]}}, "values": {"formation_energy_eV_per_atom": -0.283, "energy_above_hull_meV_per_atom": 50, "cohesive_energy_eV_per_atom": 2.43, "band_gap_eV": 3.07, "gap_is_direct": true, "least_direct_gap_eV": 3.07, "density_g_per_cm3": 1.74, "volume_Å3_per_atom": 10.6, "magnetic_order": "antiferromagnetic", "kind_of_order_is_decided_in_this_method": true, "net_moment_μB_per_formula_unit": 0.0, "dimensions_of_bonding": 3, "is_polar": false, "nearest_neighbours_Å": {"Cr–H": 1.69, "Li–H": 1.83, "K–H": 2.82}, "neighbours": {"K": "12 H (4 at 2.82, 4 at 2.87 and 4 at 2.96 Å)", "Li": "6 H (4 at 1.83 to 2.05 and 2 at 2.30 Å) [distorted LiH₆ trigonal prism]", "Cr": "6 H (2 at 1.69 and 4 at 1.73 Å) [CrH₆ octahedron, angles 85 to 95°]", "H1": "1 Cr at 1.69 Å, 2 Li at 1.83 and 2.05 Å and 2 K at 2.87 Å", "H2": "1 Cr at 1.73 Å, 2 Li at 1.91 and 2.30 Å and 2 K at 2.82 and 2.96 Å"}, "shortest_distances_of_other_pairs_Å": {"Li–Cr": 2.83, "K–Li": 3.11, "Li–Li": 3.23, "K–Cr": 3.72}, "lowest_mixture_of_other_formulas": [{"formula": "Li3CrH6", "space_group": "R-3", "share_of_atoms": 0.5, "formation_energy_eV_per_atom": -0.331, "structure_is_from": "our own calculations"}, {"formula": "K2LiCrH6", "space_group": "P-3m1", "share_of_atoms": 0.5, "formation_energy_eV_per_atom": -0.335, "structure_is_by_analogy": true}], "energy_above_that_mixture_meV_per_atom": 50}, "notes_on_the_results": {"notes": ["Through its 6 H, Li shares a face with 1 Cr, an edge with 1 Li, and corners with 4 Li (Li–H–Li 130°) and 3 Cr. Through its 6 H, Cr shares faces with 2 Li, and corners with 6 Li. That count leaves out K.", "Without a U, the gap in r²SCAN of a compound with moments on an open d shell can be several times too narrow."]}, "run_times": {"relaxation_and_ground_state": ["The learned potential PET-OMat, first guess at the structure, which DFT may not use (20 atoms): 10 s on 4 vCPUs (AMD EPYC).", "r²SCAN single point, 11 runs: from 8 s (20 atoms, 36 k-points, light settings) to 27 s (40 atoms, 18 k-points, spin-polarised, light settings) on 4 vCPUs (Intel Xeon), summing to 3.2 min.", "r²SCAN single point, 7 runs (spin-polarised): from 5 s (40 atoms, 16 k-points, light settings) to 19 s (40 atoms, 96 k-points) on 16 vCPUs, summing to 77 s.", "r²SCAN relaxation (20 atoms, 54 k-points, spin-polarised, 6 steps): 11 s on 16 vCPUs (Intel Xeon).", "r²SCAN single point with band energies, 2 runs (40 atoms, 96 k-points, spin-polarised): 9 s (bands at 4 k-points) and 14 s (bands at 32 k-points) on 16 vCPUs (AMD EPYC).", "Together these used 43 vCPU-minutes."]}}